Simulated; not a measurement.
{"formula": "BiScF6", "space_group": "R-3", "property": "effective masses", "method": {"name": "r²SCAN without spin–orbit coupling or phonons, as the bare bands' conductivity masses, averaged over each edge's carriers at 300 K", "program": "The DFT code and BoltzTraP2 26.3.1", "known_error": "Without spin–orbit coupling, masses in compounds of Tl, Pb, Bi, Po or At can be far off, and in our tests on two lead chalcogenides were about four times the measured ones or more."}, "notes": ["A carrier's mass is the harmonic mean over directions.", "The distance to the next band is the least at one k-point, among the states within 0.1 eV of the edge.", "Spin–orbit coupling on its heavy atoms can change the masses markedly.", "Coordinates of k are in the reciprocal axes of the conventional cell.", "The remaining notes are on the crystal's structure and ground state.", "Without spin–orbit coupling, the gap in r²SCAN of a compound of Pb, Bi or Po can be far wider than the real one, as it is in PbTe and Bi₂Te₃.", "With spin–orbit coupling a gap in r²SCAN is usually too narrow, so it needn't be nearer the real one than the gap without."], "structure": {"cell": {"a": 5.719, "c": 14.936}, "sites": [["Bi", "3a", 0, 0, 0], ["Sc", "3b", 0, 0, 0.5], ["F", "18f", 0.0215, 0.4123, 0.2451]], "relaxed_in": "r²SCAN", "starting_structure": "a calculated one from the Alexandria database"}, "values": {"electron_mass_mₑ": 1.1, "electron_masses_by_direction_mₑ": {"in the ab plane": 1.1, "along c": 1.1}, "electron_density_of_states_mass_mₑ": 2.3, "effective_density_of_conduction_states_at_300_K_per_cm3": 9e+19, "conduction_bottom_at": "zone-boundary point k = (0.5, 0, 0.5)", "distance_to_the_next_conduction_band_eV": 0.11, "hole_mass_mₑ": 1.4, "hole_masses_by_direction_mₑ": {"in the ab plane": 1.3, "along c": 1.6}, "hole_density_of_states_mass_mₑ": 1.4, "effective_density_of_valence_states_at_300_K_per_cm3": 4.4e+19, "valence_top_at": "zone-boundary point k = (0, 0, 1.5)", "distance_to_the_next_valence_band_eV": 1.61}, "ground_state": {"method": "r²SCAN", "program": "dft", "energy_above_hull_meV_per_atom": 60, "magnetic_order": "none"}, "run_times": {"this_property": ["r²SCAN single point with band energies (8 atoms, 4×4×4 k-mesh, bands at 60 k-points): 8 s on 4 vCPUs (AMD EPYC).", "r²SCAN single point with band energies, 4 runs (8 atoms, 4×4×4 k-mesh): from 6 s (bands at 291 k-points) to 11 s (bands at 320 k-points) on 16 vCPUs (AMD EPYC), summing to 29 s.", "BoltzTraP2, band interpolation and Boltzmann transport (8 atoms, 4 bands, 577 irreducible k-points): 8 s on 4 vCPUs (AMD EPYC).", "Together these used 8.8 vCPU-minutes."]}}